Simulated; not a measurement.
{"formula": "CsEu2I5", "space_group": "P2_1/c", "property": "magnetic ground state among collinear orders", "method": {"name": "r²SCAN+rVV10", "program": "dft", "known_error": "On compounds whose moments are Eu's in our tests, it told rightly whether a magnet has a net moment or is an antiferromagnet in 40 of 65, gave a net moment to 25 of the 51 antiferromagnets, and gave moments to all 6 that have no magnetic order. Its competing phases and elements may have used any of our builds. Put on one zero, their energies agreed within 0.13 meV per atom in nine of ten, but about one magnetic run in fifty ended in another state."}, "notes": ["The moments are spins alone, and a site's is that within a sphere whose radius is about 0.4 of its atom's shortest bond.", "A label such as Eu1 counts that element's sites, in the structure's order.", "The values with spin–orbit coupling rest on a further run, with no atom moved and the spins started along c. All the others leave it out.", "r²SCAN can make the volume of a compound of divalent Eu 5% too small.", "r²SCAN puts europium's filled 4f states too high, so the real gap may be much wider than r²SCAN's.", "With spin–orbit coupling a gap in r²SCAN+rVV10 is usually too narrow, so it needn't be nearer the real one than the gap without."], "caution": "Some of these results are doubtful; see the notes after them.", "values": {"magnetic_order": "ferromagnetic", "kind_of_order_is_decided_in_this_method": false, "net_moment_μB_per_formula_unit": 14.0, "magnetisation_T": 0.5, "site_moments_μB": {"Eu1": 6.94, "Eu2": 6.95, "I5": -0.03}, "with_spin_orbit": {"sizes_of_spin_moments_μB": {"Eu": 6.93}, "net_spin_moment_μB_per_formula_unit": 13.96}, "without_it_on_the_same_k_points": {"sizes_of_spin_moments_μB": {"Eu": 6.95}, "net_spin_moment_μB_per_formula_unit": 14.0}, "list_of_orders": [{"order": "parallel spins", "energy_meV_per_magnetic_atom": 0}, {"order": "spins opposed in none of the Eu2–Eu2 pairs at 4.92 Å, none of the Eu1–Eu2 pairs at 5.05 Å, all of the Eu1–Eu1 pairs at 5.36 Å and none of the Eu1–Eu2 pairs at 6.57 Å", "energy_meV_per_magnetic_atom": 0.3}, {"order": "spins opposed in half of the Eu2–Eu2 pairs at 4.92 Å, 1/4 of the Eu1–Eu2 pairs at 5.05 Å, none of the Eu1–Eu1 pairs at 5.36 Å and 1/4 of the Eu1–Eu2 pairs at 6.57 Å", "energy_meV_per_magnetic_atom": 0.7}, {"order": "spins opposed in all of the Eu2–Eu2 pairs at 4.92 Å, all of the Eu1–Eu2 pairs at 5.05 Å, none of the Eu1–Eu1 pairs at 5.36 Å and all of the Eu1–Eu2 pairs at 6.57 Å", "energy_meV_per_magnetic_atom": 1.5}]}, "structure": {"cell": {"a": 10.152, "b": 9.023, "c": 14.123, "beta": 90.41}, "sites": [["Cs", "4e", 0.0071, 0.0612, 0.3326], ["Eu", "4e", 0.2547, 0.5761, 0.4926], ["Eu", "4e", 0.4983, 0.5328, 0.1802], ["I", "4e", 0.0398, 0.1789, 0.0728], ["I", "4e", 0.2779, 0.6842, 0.7178], ["I", "4e", 0.2863, 0.1568, 0.8142], ["I", "4e", 0.291, 0.5439, 0.9975], ["I", "4e", 0.4562, 0.1642, 0.0958]], "relaxed_in": "r²SCAN+rVV10", "starting_structure": "a calculated one from the Materials Project"}, "ground_state": {"method": "r²SCAN+rVV10", "program": "dft", "energy_above_hull_meV_per_atom": 0}, "notes_on_the_results": {"notes": ["By their coarse meshes of k-points, the list's energies can be several meV off.", "The magnetic order is undecided, since the lowest states are too close to rank with confidence. One of them has opposed spins and no net moment, and the values are for another. The pairs that I bridges at over 140° are Eu–I–Eu at 6.57 Å (146°).", "This is the lowest state found from 50 collinear starts. The list's distances and energies, per Eu, are from rougher runs with fewer k-points, on the structure relaxed from parallel spins. With the full k-points, and relaxed only where that promised a gain, the best other state lies 0.3 meV per Eu higher. The gap depends on the order: in r²SCAN+rVV10 and on the same k-points, another state, with opposed spins and no net moment, has a gap that is 0.06 eV wider. In the rougher runs, an opposed order at +1.5 meV per Eu has a gap in r²SCAN+rVV10 that is 0.17 eV wider than parallel spins'. The list leaves out further states, from +0.8 up.", "The ground state's band edges weren't searched for again with spin–orbit coupling, so its gap with that may be too wide."]}}